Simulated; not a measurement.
{"formula": "CuGeO3", "space_group": "C2/m", "property": "lattice thermal conductivity", "of": {"temperature_K": 600}, "method": {"name": "the phonons' Boltzmann equation with three-phonon, four-phonon and isotope scattering but none by spins, and wave-like tunnelling between branches, on forces from r²SCAN+rVV10", "program": "The DFT code, phono3py 4.13 and FourPhonon 1.3, with our own scripts for the force constants", "known_error": "In our test of r²SCAN+rVV10 near 300 K on 14 crystals of layers or chains, and none of molecules, it was typically a factor of 1.4 from the measured value, and mostly too high. None of those was a metal or a magnet, or held hydrogen."}, "notes": ["The crystal is taken as perfectly ordered, and any mixing of its elements on one kind of site, as in a solid solution, would usually lower the conductivity, and greatly if their masses differ widely.", "The conductivity is a mean over directions, for the perfect lattice as it is at 0 K, whether or not that survives to this temperature.", "The force constants were fitted to the forces in 70 randomly displaced supercells, with Born charges found by perturbation theory with PBEsol+U, on the crystal as relaxed in that, with a U of 7 eV on Cu.", "Across weak bonds the value is the least sure: in three layered crystals, other random supercells moved it by 11 to 24%, and the ratio of the best direction to the worst by up to 37%.", "The strongest bonds set the cubic forces' share, which says little of a loosely held atom.", "The carriers' medians are weighted by the heat that each mode carries, and that of the free path needn't be the product of the other two. These medians follow whichever modes still carry the heat, so more scattering can raise them.", "The carriers' speed along a direction is only its part that way, and the figures that name no direction are of the mean.", "Branches are counted from the lowest at each wavevector.", "The phonons' mesh has 1,050 wavevectors, and a listed mode's share of the heat is that of all its equivalent wavevectors together. The modes nearest Γ also stand for the longer waves that the mesh misses, so their shares, and those of the lowest frequencies, depend on the mesh.", "Tunnelling between branches is in the conductivity, and is left out of the shares of the heat and of the medians.", "An element's sites are numbered in the order in which the structure lists them.", "The heat capacity and the diffusivity too are the vibrations' alone.", "Wavevectors q are in the reciprocal axes of the conventional cell.", "The remaining notes are on the crystal's structure and ground state.", "Without a U, the gap in r²SCAN+rVV10 of a compound with moments on an open d shell can be several times too narrow.", "r²SCAN+rVV10 can choose the wrong magnetic order, or give one to a crystal that really has none."], "caution": "The crystal's structure or ground state is in some doubt; see the notes after the results.", "values": {"conductivity_W_per_m_K": 6.0, "conductivity_by_axis_W_per_m_K": {"a": 2.6, "b": 13, "c": 2.1}, "principal_conductivities_W_per_m_K": [2.1, 2.8, 13], "isotopically_pure_conductivity_W_per_m_K": 6.0, "conductivity_in_100_nm_grains_W_per_m_K": 4.7, "conductivity_by_axis_within_one_100_nm_grain_W_per_m_K": {"a": 2.0, "b": 10, "c": 1.6}, "frequency_below_which_heat_is_carried_in_100_nm_grains_cm-1": {"50%": 97, "90%": 264}, "percent_of_heat_by_the_lowest_three_branches_in_100_nm_grains": 55, "lattice_thermal_diffusivity_mm2_per_s": 1.8, "isochoric_heat_capacity_MJ_per_m3_K": 3.37, "heat_carriers": {"median_free_path_nm": 14, "median_speed_km_per_s": 2.8, "median_lifetime_ps": 4.7, "percent_of_heat_capacity_that_carries_half_the_heat": 1.7}, "heat_carriers_along_the_best_direction": {"median_speed_km_per_s": 2.7, "median_lifetime_ps": 4.0, "percent_of_heat_capacity_that_carries_half_the_heat": 1.8}, "heat_carriers_along_the_worst_direction": {"median_speed_km_per_s": 1.7, "median_lifetime_ps": 8.1, "percent_of_heat_capacity_that_carries_half_the_heat": 0.27}, "frequency_below_which_heat_is_carried_cm-1": {"50%": 77, "90%": 239}, "percent_of_heat_by_frequency_cm-1": {"0 to 50": 23, "50 to 100": 38, "100 to 150": 15, "150 to 200": 9, "200 to 250": 6, "250 to 300": 3, "300 to 350": 0, "350 to 400": 1, "over 400": 4}, "percent_of_heat_by_branch": {"1": 20, "2": 20, "3": 24, "4": 4, "5": 4, "6": 5, "7 to 30": 23}, "modes_that_carry_the_most_heat": [{"branch": 3, "at": "q = (0, 1/15, 0)", "equivalent_wavevectors": 2, "frequency_cm-1": 59, "speed_km_per_s": 7.6, "lifetime_ps": 26, "percent_of_heat": 4.1}, {"branch": 3, "at": "q = (1/5, 1/15, 0)", "equivalent_wavevectors": 4, "frequency_cm-1": 65, "speed_km_per_s": 7.0, "lifetime_ps": 16, "percent_of_heat": 3.3}, {"branch": 3, "at": "q = (1/5, 1/15, −1/7)", "equivalent_wavevectors": 4, "frequency_cm-1": 66, "speed_km_per_s": 6.8, "lifetime_ps": 15, "percent_of_heat": 2.7}, {"branch": 3, "at": "q = (0, 1/15, 1/7)", "equivalent_wavevectors": 4, "frequency_cm-1": 68, "speed_km_per_s": 6.8, "lifetime_ps": 11, "percent_of_heat": 2.2}, {"branch": 2, "at": "q = (1/5, 0, 0)", "equivalent_wavevectors": 2, "frequency_cm-1": 20, "speed_km_per_s": 3.5, "lifetime_ps": 68, "percent_of_heat": 1.6}, {"branch": 1, "at": "q = (0, 1/15, 0)", "equivalent_wavevectors": 2, "frequency_cm-1": 20, "speed_km_per_s": 2.7, "lifetime_ps": 64, "percent_of_heat": 1.3}, {"branch": 2, "at": "q = (0, 1/15, 0)", "equivalent_wavevectors": 2, "frequency_cm-1": 30, "speed_km_per_s": 4.0, "lifetime_ps": 29, "percent_of_heat": 1.2}, {"branch": 3, "at": "q = (0, 0, 1/7)", "equivalent_wavevectors": 2, "frequency_cm-1": 26, "speed_km_per_s": 3.7, "lifetime_ps": 36, "percent_of_heat": 1.2}], "heat_capacity_weighted_anharmonic_linewidth_percent_of_frequency": 3.0, "cubic_forces_at_classical_thermal_displacements_percent_of_harmonic": 23, "four_phonon_percent_of_heat_carrying_phonons_scattering": 12, "tunnelling_percent_of_conductivity": 6}, "structure": {"cell": {"a": 11.314, "b": 2.972, "c": 6.796, "beta": 101.64}, "sites": [["Cu", "4i", 0.1202, 0, 0.4231], ["Ge", "4i", 0.3878, 0, 0.173], ["O", "4i", 0.1487, 0, 0.9632], ["O", "4i", 0.3199, 0, 0.3864], ["O", "4i", 0.4543, 0, 0.7399]], "relaxed_in": "r²SCAN+rVV10", "starting_structure": "a calculated one from the Alexandria database"}, "ground_state": {"method": "r²SCAN+rVV10", "program": "dft", "energy_above_hull_meV_per_atom": 93, "magnetic_order": "antiferromagnetic"}, "notes_on_the_results": {"notes": ["The direction of the lowest principal value lies 16° from c.", "The forces are those of the antiferromagnetic state that was calculated, at 0 K. Its spins then have less symmetry than the crystal, so the fit averages the force constants over their domains, and misses the harmonic forces by 0.5%. Heat that the spins carry is left out, and so is their scattering of phonons. That scattering would lower the lattice's part, above all where the spins are disordered. In our test at 300 K, MnF₂, MnO and MnTe, and NiO and Fe₂O₃ with a U, came out at 0.7 to 1.4 times their measured conductivities, but Cr₂O₃ at 3.4 times.", "The conductivity would be 17% higher without four-phonon scattering, and 7% lower in the relaxation-time approximation.", "Our own correction for the longest sound waves, which phono3py's mesh samples poorly, gives 11% of the conductivity.", "The grains' walls are taken to scatter every phonon. The conductivity in grains includes 0.34 W/(m K) of tunnelling, which was calculated again with the walls' scattering added to the modes' widths. The values by axis within one grain include tunnelling.", "Tunnelling isn't calculated again for the mean values without four-phonon scattering and with one isotope of each element, but is held at 0.34 W/(m K).", "By the fitted force constants, the lowest optical mode at Γ is 108 cm⁻¹, moving the atoms mostly along c, with 63% of its kinetic energy on Cu and 30% on O (16% on O3); and the lowest mode of the waves that double the cell, at q = (1, 0, 1/2), is 51 cm⁻¹, with 44% of its kinetic energy on Ge, 31% on Cu and 25% on O. A mode can be low because its atoms are heavy, so these shares needn't show which atom is held most loosely.", "A separate calculation of its harmonic spectrum, by frozen waves, found no imaginary mode at its own wavevectors.", "The remaining notes are on the crystal's structure and ground state.", "Another structure of this formula, a measured one (COD 1539510) in space group Pmma, lies 32 meV per atom below the crystal."]}, "run_times": {"this_property": ["Drawing of randomly displaced supercells: 2 s on 4 vCPUs (AMD EPYC).", "r²SCAN+rVV10 single point, 74 runs (spin-polarised): from 22 s (60 atoms, 18 k-points) to 2.8 min (100 atoms, 12 k-points) on 16 vCPUs, summing to 84 min.", "PBEsol+U single point, 4 runs (20 atoms, spin-polarised): from 8 s (24 k-points, light settings) to 13 s (48 k-points) on 4 vCPUs (AMD EPYC), summing to 41 s.", "PBEsol+U search for the lowest filling of the orbitals, 2 runs (20 atoms, 12 k-points, spin-polarised, light settings): 4 to 8 s each on 4 vCPUs (AMD EPYC).", "PBEsol+U relaxation, 3 runs (20 atoms, spin-polarised): from 16 s (48 k-points, 11 steps) to 32 s (196 k-points, 2 steps) on 16 vCPUs, summing to 73 s.", "PBEsol+U single point with band energies, 3 runs (20 atoms, 196 k-points, spin-polarised): from 23 s (bands at 45 k-points) to 37 s (bands at 181 k-points) on 16 vCPUs (Intel Xeon), summing to 87 s.", "PBEsol+U DFPT permittivity and Born charges with their ground state (20 atoms, 75 k-points, further k-points of its own for the field's response, spin-polarised): 87 s on 16 vCPUs (Intel Xeon).", "phono3py and FourPhonon, phonon Boltzmann transport with three-phonon scattering and randomly sampled four-phonon processes, after a fit of force constants to given forces (10 atoms, 1,050 three-phonon q-points): 8.6 min on 16 vCPUs (AMD EPYC).", "Together these used 26 vCPU-hours."]}}